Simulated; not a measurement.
{"formula": "CuHfSnS3", "space_group": "Pmma", "property": "plasma frequency and Fermi velocity", "method": {"name": "r²SCAN+rVV10", "program": "The DFT code and BoltzTraP2 26.3.1", "known_error": "In our tests on 28 metals, its plasma frequencies missed the measured ones by 13% in the median and were mostly too high, most of all in the magnets Fe and FeSn, at 1.7 and 2.6 times the measured."}, "notes": ["BoltzTraP2 interpolated the bands from 237 irreducible k-points. The sums over the Fermi surface are at 300 K, without spin–orbit coupling. The plasma frequency is Drude's, unscreened. All electrons are taken to have one mean free path λ, which isn't calculated. Correlations that make electrons heavier are left out."], "caution": "Some of these results are doubtful; see the notes after them.", "structure": {"cell": {"a": 9.646, "b": 3.553, "c": 7.396}, "sites": [["Cu", "2e", 0.25, 0, 0.0911], ["Hf", "2b", 0, 0.5, 0], ["Sn", "2e", 0.25, 0, 0.4986], ["S", "2f", 0.25, 0.5, 0.8915], ["S", "4i", 0.0441, 0, 0.2425]], "relaxed_in": "r²SCAN+rVV10", "starting_structure": "a calculated one from the Alexandria database"}, "values": {"plasma_frequency_eV": 3.03, "rms_fermi_velocity_1e5_m_per_s": 5.97, "resistivity_times_mean_free_path_1e-16_ohm_m2": 37.7, "lowest_plasma_frequency_eV": 1.02, "highest_plasma_frequency_eV": 5.04, "resistivity_times_mean_free_path_along_best_axis_1e-16_ohm_m2": 15.0, "resistivity_times_mean_free_path_along_worst_axis_1e-16_ohm_m2": 159}, "ground_state": {"method": "r²SCAN+rVV10", "program": "dft", "energy_above_hull_meV_per_atom": 106, "magnetic_order": "none"}, "notes_on_the_results": {"notes": ["The plasma frequency is 5.04 eV along b, 1.05 along c and 1.02 along a, with a root mean square of 3.03. On their own k-mesh, these sums have 0.21 states per eV and atom at the Fermi level.", "The resistivity times λ is 15.0 × 10⁻¹⁶ Ω m² along b, 153 along a and 159 along c, with a harmonic mean of 37.7.", "Its free electrons move almost only along one direction. Such a metal often opens a gap by a Peierls distortion, which needs a larger cell or less symmetry than the relaxation allows.", "The remaining notes are on the crystal's structure and ground state.", "The crystal's relaxation began in space group P2_1/m with 12 atoms in the primitive cell, and ended within 0.03 Å of the higher symmetry of space group Pmma."]}, "run_times": {"this_property": ["r²SCAN+rVV10 single point with band energies, 3 runs (12 atoms, 168 k-points): from 16 s (bands at 100 k-points) to 50 s (bands at 320 k-points) on 16 vCPUs, summing to 84 s.", "BoltzTraP2, band interpolation and Boltzmann transport, 2 runs (12 atoms, 2 bands): 2 s (100 irreducible k-points) and 2 s (237 irreducible k-points) on 4 vCPUs (AMD EPYC).", "Together these used 23 vCPU-minutes."]}}